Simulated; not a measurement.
{"formula": "Hf7B6C3", "space_group": "Cmmm", "property": "optical response and colour of a metal", "method": {"name": "r²SCAN", "program": "dft", "known_error": "In our tests on 21 metals, its reflectance near 633 nm missed the measured one by 4 percentage points in the median, but by 19 to 28 in copper, TiN and AuAl₂, and in an earlier test by 38 in VN."}, "notes": ["The spectrum is that of independent particles, without local fields or spin–orbit coupling. The free electrons' damping isn't calculated, but taken as 0.1 eV. The transitions between bands are smeared by 0.1 eV, and their lifetimes, which would smooth peaks and dips, are left out.", "A reflectance is a flat surface's at normal incidence, and the colour is that of its mirror reflection in daylight. They and ε are means over polarisations. The film is free-standing and has that mean ε, and the sunlight is AM1.5G. The sphere is far smaller than the wavelength, and a value for a range is a mean over photon energy.", "The lowest plasmon is taken as the first energy at which ε₁ rises through zero with an ε₂ under 2, or under 5 if that zero is sharp. The strongest peak of energy loss can lie far higher. Over 8 eV ε₁ often grazes zero, so the plasmon can be many eV wide, and another zero could have counted. Its energy hasn't been tested against measurement."], "structure": {"cell": {"a": 3.201, "b": 34.505, "c": 3.39}, "sites": [["Hf", "2a", 0, 0, 0], ["Hf", "4i", 0, 0.132, 0], ["Hf", "4i", 0, 0.2897, 0], ["Hf", "4j", 0, 0.4355, 0.5], ["B", "4j", 0, 0.1839, 0.5], ["B", "4j", 0, 0.2368, 0.5], ["B", "4j", 0, 0.3431, 0.5], ["C", "2c", 0.5, 0, 0.5], ["C", "4i", 0, 0.0677, 0]], "relaxed_in": "r²SCAN", "starting_structure": "a calculated one, made by putting other elements into a structure from the Materials Project or the Crystallography Open Database and relaxing it with the learned potential PET-OMat"}, "values": {"unscreened_plasma_energy_of_free_electrons_eV": 3.18, "least_unscreened_plasma_energy_over_polarisations_eV": 1.44, "polarisation_of_plasmon_and_onset": "along a", "lowest_plasmon_eV": 21.58, "interband_onset_eV": null, "reflectance_percent": {"450 nm": 45, "550 nm": 47, "633 nm": 49, "650 nm": 48}, "permittivity_at_633_nm": {"ε1": 8.3, "ε2": 20}, "interband_ε2": {"0.5 eV": 24, "0.75 eV": 21, "1 eV": 22, "1.25 eV": 22, "1.5 eV": 22, "2 eV": 20, "3 eV": 15, "5 eV": 7.7}, "colour_CIELAB": {"L*": 75, "a*": 0, "b*": 2, "C*": 2}, "sunlight_absorbed_by_an_opaque_piece_percent": 50, "daylight_through_a_10_nm_film_percent": 24, "width_of_hyperbolic_range_eV": 0.15, "absorption_of_a_small_sphere_in_water_um2_per_um3": {"400 to 700 nm": 12, "700 to 1350 nm": 5.1}, "mean_interband_ε2_from_800_to_2500_nm": 22}, "ground_state": {"method": "r²SCAN", "program": "dft", "energy_above_hull_meV_per_atom": 41, "magnetic_order": "none"}, "notes_on_the_results": {"notes": ["The free electrons' plasma energy is 3.18 eV (4.0 along a, 1.4 along b and 3.5 along c). The plasmon is given for light polarised along a, where the crystal conducts best. That polarisation's ε₁ first rises through zero at 0.82 eV, but with an ε₂ of 18 that is too damped to count as a plasmon. The lowest zero that is sharp, or has little loss, is the plasmon at 21.58 eV.", "For light polarised along a, the ε₂ of the transitions between bands is already over 1 at 0.3 eV, the lowest energy that is looked at, so no onset is given. A clear window, in which it stays under 1 just above the plasmon, is looked for only where the plasmon lies under 5 eV.", "At 633 nm, depending on the polarisation, it reflects 47% along a, 51% along b and 47% along c, a contrast of 4 points.", "The absorption of a small sphere of it in water has no strong, clear peak between 0.5 and 5 eV, but rises to 45 μm² per μm³ by 5 eV. The sphere's plasmon needs ε₁ near −3.5 and a small ε₂.", "From 0.40 eV to 0.55 eV the crystal is hyperbolic: ε₁ is negative for one polarisation and positive for another, and in both larger in size than ε₂. The loss matters least at 0.48 eV, where ε is −42 + 34i along a, 32 + 26i along b and −26 + 38i along c. Its lower end is set by the positive ε₁, and just beyond it ε is 27 + 27i along b. Its upper end is set by the negative ε₁, and just beyond it ε is −27 + 28i along a."]}, "run_times": {"this_property": ["r²SCAN single point with independent-particle optics (16 atoms, 585 k-points, 204 bands, k·p interpolation between the k-points): 1.7 min on 16 vCPUs (AMD EPYC)."]}}